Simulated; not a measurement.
{"formula": "LiCuVO4", "space_group": "Imma", "property": "dielectric response", "method": {"name": "r²SCAN finite displacements for the vibrations and the Born charges, by forces and Berry phases, and HSE06 perturbation theory for the electronic permittivity, at 0 K, in its magnetic order and averaged over that order's domains", "program": "dft", "known_error": "In our tests of this method on magnetic insulators in which HSE06 gave a value, most of them with a U, the electronic permittivity was typically 5% from the measured one (12 crystals, whose mean errors reached 10%), and the static one typically 7% (15, many measured at room temperature, whose mean errors reached 21%)."}, "notes": ["Perturbation theory here doesn't take r²SCAN with spin, so the electronic permittivity is HSE06's, on the same structure.", "The indices and the reflectance, at normal incidence, hold well below the gap and above the vibrations, and the polarisability is by Clausius and Mossotti's relation. A single permittivity is a mean over directions, and the single index and the reflectance follow from the mean electronic permittivity. The principal indices are listed lowest first, and the birefringence is their spread.", "Tensors have x along a and y in the plane of a and b, and a Born tensor is that of the atom at its site's listed position, with a row for each direction of the field. An element's sites are numbered in the structure's order.", "The listed frequencies are harmonic, at Γ and transverse, with each degenerate set given once. Stability away from Γ wasn't calculated.", "The remaining notes are on the crystal's structure and ground state.", "r²SCAN can choose the wrong magnetic order, or give one to a crystal that really has none."], "caution": "Some of these results are doubtful; see the notes after them.", "structure": {"cell": {"a": 5.739, "b": 5.638, "c": 8.763}, "sites": [["Li", "4a", 0, 0, 0], ["Cu", "4c", 0.25, 0.25, 0.25], ["V", "4e", 0, 0.25, 0.6336], ["O", "8h", 0, 0.0134, 0.251], ["O", "8i", 0.2363, 0.25, 0.5231]], "relaxed_in": "r²SCAN", "starting_structure": "a calculated one from the Materials Project"}, "values": {"static_permittivity": 11.8, "electronic_permittivity": 4.24, "ionic_permittivity": 7.52, "refractive_index": 2.06, "principal_refractive_indices": [1.959, 2.038, 2.172], "birefringence": 0.214, "reflectance_below_the_gap": 0.12, "electronic_polarisability_Å3_per_formula_unit": 8.78, "static_permittivity_tensor": [[9.78, 0, 0], [0, 11.0, 0], [0, 0, 14.5]], "electronic_permittivity_tensor": [[4.15, 0, 0], [0, 4.72, 0], [0, 0, 3.84]], "born_charges_e": [{"site": "Li", "mean": 1.35, "tensor": [[1.66, 0, 0], [0, 1.01, -0.15], [0, -0.34, 1.37]]}, {"site": "Cu", "mean": 2.14, "tensor": [[2.24, 0, -0.67], [0, 2.43, 0], [-0.66, 0, 1.74]]}, {"site": "V", "mean": 3.89, "tensor": [[3.3, 0, 0], [0, 5.02, 0], [0, 0, 3.34]]}, {"site": "O1", "mean": -2.06, "tensor": [[-1.37, 0, 0], [0, -3.3, 1.44], [0, 1.01, -1.52]]}, {"site": "O2", "mean": -1.62, "tensor": [[-2.24, 0, 0.92], [0, -0.93, 0], [1.03, 0, -1.7]]}], "infrared_active_frequencies_cm-1": [108, 146, 175, 178, 238, 241, 245, 282, 298, 328, 330, 371, 394, 434, 449, 466, 631, 710, 875, 883], "permittivity_that_each_adds": [0.03, 1.82, 0.02, 0.08, 0.01, 0.4, 0.58, 0.8, 0.01, 1.17, 0.32, 0.02, 0.07, 0.0, 0.01, 0.34, 1.26, 0.23, 0.24, 0.11], "other_optical_frequencies_cm-1": [154, 161, 190, 191, 213, 234, 250, 301, 306, 344, 351, 410, 455, 499, 514, 601, 740, 851, 888], "highest_polar_longitudinal_frequency_cm-1": 963}, "measured": ["The measured static permittivity is about 7.4, along a, at 2 K and below, from quasi-static polarisation loops, on a single crystal (Grams et al., Scientific Reports, 2019). In this crystal's measurements, a, b and c should be those of about 5.66, 5.81 and 8.76 Å. They haven't been renamed to suit the calculated cell, which may name its axes otherwise, as may the papers.", "A static permittivity can change greatly with temperature where a phonon is soft.", "Measured: static permittivity 7.4 (single crystal, along a, 2 K, linear background of quasi-static polarisation loops)."], "ground_state": {"method": "r²SCAN", "program": "dft", "energy_above_hull_meV_per_atom": 5, "magnetic_order": "antiferromagnetic"}, "notes_on_the_results": {"notes": ["Of the 7.52 that the ions add to the mean permittivity, 1.82 comes from the vibration at 146 cm⁻¹ (kinetic energy 60% Cu, 20% O and 17% V), 1.26 from that at 631 cm⁻¹ (67% O and 32% V) and 1.17 from that at 328 cm⁻¹ (88% Li). The polar vibrations' mean frequency, weighted by what each adds and taken over inverse squares, is 235 cm⁻¹.", "The lowest optical vibration's kinetic energy is 97% Cu, and the highest one's 86% O and 14% V.", "Where the gap without exact exchange is narrow or closed, as it is here, HSE06's electronic permittivity can be far off.", "The structure's symmetry forbids piezoelectricity.", "For comparison, the crystal was relaxed again and calculated wholly in PBEsol, with a U of 7 eV on Cu and 2.4 eV on V. Its volume there is 0.1% larger. Its gap on the k-mesh is then 1.72 eV. That gives a mean electronic permittivity of 5.05 and a static one of 13.1, with the lowest vibration at 102 cm⁻¹. That relaxation, and any run in PBEsol with phonons or Berry phases, count in this record's times, but not in its values.", "The remaining notes are on the crystal's structure and ground state.", "The crystal's relaxation moved far from the starting structure.", "Learned potentials relaxed some other structures of this formula and put them higher, and DFT didn't calculate them, so one may still be lower.", "Without a U, the gap in r²SCAN of a compound with moments on an open d shell can be several times too narrow."]}, "run_times": {"this_property": ["r²SCAN finite-difference Γ-point phonons with their ground state (28 atoms, 100 k-points, spin-polarised): 11 min on 16 vCPUs (AMD EPYC).", "r²SCAN single point with Berry-phase polarisation, 51 runs (28 atoms, 7×7×7 k-mesh, spin-polarised): 40 s to 5.8 min each on 16 vCPUs, summing to 89 min.", "HSE06 single point (28 atoms, 30 k-points, spin-polarised): 46 s on 16 vCPUs (AMD EPYC).", "HSE06 DFPT permittivity and Born charges with their ground state (28 atoms, 30 k-points, further k-points of its own for the field's response, spin-polarised): 7.5 min on 32 vCPUs (Intel Xeon).", "PBEsol+U single point, 2 runs (28 atoms, 32 k-points, spin-polarised): 24 to 44 s each on 4 vCPUs (Intel Xeon).", "PBEsol+U single point (28 atoms, 160 k-points, spin-polarised): 14 s on 16 vCPUs (AMD EPYC).", "PBEsol+U search for the lowest filling of the orbitals (28 atoms, 15 k-points, spin-polarised, light settings): 75 s on 4 vCPUs (Intel Xeon).", "PBEsol+U relaxation (28 atoms, 32 k-points, spin-polarised, 6 steps): 38 s on 16 vCPUs (Intel Xeon).", "PBEsol+U single point with band energies, 2 runs (28 atoms, 160 k-points, spin-polarised): 25 s (bands at 25 k-points) and 28 s (bands at 80 k-points) on 16 vCPUs (AMD EPYC).", "PBEsol+U DFPT Γ-point phonons, permittivity and Born charges with their ground state (28 atoms, 64 k-points, further k-points of its own for the field's response, spin-polarised): 5.1 min on 16 vCPUs (Intel Xeon).", "Together these used 33 vCPU-hours."]}}